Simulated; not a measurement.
{"formula": "K3Ca2PaSe6", "space_group": "C2/m", "property": "Bader charges", "method": {"name": "r²SCAN+rVV10, with Bader's analysis of the density", "program": "our DFT code", "known_error": "In our tests on over 100 crystals, our DFT code's and VASP's mean charges of an element differed by 0.01 e in the median, and by about 0.3 e at most, in perchlorates, where our DFT code's match a calculation with all the electrons."}, "notes": ["A Bader charge is not an oxidation state: in a salt it's usually smaller, and in an alloy it also counts how the atoms share the space.", "Our own script averages the atoms' charges, and gives any maximum of the density on a bond between two like atoms of a non-metal or metalloid to those atoms.", "The values leave out spin–orbit coupling.", "The remaining notes are on the crystal's structure and ground state.", "Few compounds of Pa have been made, so a missing competing phase is likelier than usual.", "The gap in r²SCAN+rVV10 is typically 20 to 30% too narrow, by our tests.", "With spin–orbit coupling a gap in r²SCAN+rVV10 is usually too narrow, so it needn't be nearer the real one than the gap without."], "structure": {"cell": {"a": 7.34, "b": 12.706, "c": 7.909, "beta": 108}, "sites": [["K", "2a", 0, 0, 0], ["K", "4g", 0, 0.328, 0], ["Ca", "4h", 0, 0.1661, 0.5], ["Pa", "2d", 0, 0.5, 0.5], ["Se", "4i", 0.2555, 0, 0.7095], ["Se", "8j", 0.2272, 0.3421, 0.7082]], "relaxed_in": "r²SCAN+rVV10", "starting_structure": "a calculated one from the Alexandria database"}, "values": {"mean_charges_e": {"K": 0.8, "Ca": 1.5, "Pa": 2.21, "Se": -1.27}, "mean_basin_volumes_Å3": {"K": 21.5, "Ca": 14.0, "Pa": 20.0, "Se": 39.7}}, "ground_state": {"method": "r²SCAN+rVV10", "program": "our DFT code", "energy_above_hull_meV_per_atom": 0, "magnetic_order": "none"}, "run_times": {"this_property": ["Our DFT code, r²SCAN+rVV10 single point with Bader charges (12 atoms, 5×5×5 k-mesh): 16 s on 16 vCPUs (AMD EPYC)."]}}